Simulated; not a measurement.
{"formula": "La4N2Se3", "space_group": "C2/c", "property": "spin–orbit splittings at the band edges", "method": {"name": "r²SCAN with spin–orbit coupling", "program": "dft", "known_error": "In our tests on 11 semiconductors with no atom heavier than tellurium, r²SCAN's split-off energies were typically 5% under the measured ones (in Carrier and Wei, arXiv:cond-mat/0403409), while its gaps are usually too narrow, and its spin splittings have had only one test against measurement (Sakano et al., arXiv:1205.3005)."}, "notes": ["The bands, and so the gap, were made self-consistent with spin–orbit coupling, with no atom moved.", "The crystal has an inversion, which with time reversal keeps every level twofold, so no band's spins are split.", "Coordinates of k are in the reciprocal axes of the conventional cell.", "The remaining notes are on the crystal's structure and ground state.", "The gap in r²SCAN+rVV10 is typically 20 to 30% too narrow, by our tests."], "values": {"r²SCAN_gap_without_the_coupling_eV": 1.92, "r²SCAN_gap_with_the_coupling_eV": 1.9, "valence_top_at": "near k = (0.75, 0.29, −0.06)", "conduction_bottom_at": "near k = (0, 0.42, 0)", "valence_spin_splitting_meV": 0, "valence_spin_splitting_coefficient_α_eV_Å": 0, "conduction_spin_splitting_meV": 0, "conduction_spin_splitting_coefficient_α_eV_Å": 0}, "structure": {"cell": {"a": 13.347, "b": 10.342, "c": 6.57, "beta": 89.96}, "sites": [["La", "8f", 0.1255, 0.1816, 0.0295], ["La", "8f", 0.1647, 0.422, 0.5741], ["N", "8f", 0.2058, 0.3745, 0.9164], ["Se", "4e", 0, 0.4031, 0.25], ["Se", "8f", 0.1162, 0.1308, 0.5356]], "relaxed_in": "r²SCAN+rVV10", "starting_structure": "a calculated one from the Materials Project"}, "ground_state": {"method": "r²SCAN+rVV10", "program": "dft", "energy_above_hull_meV_per_atom": 0, "magnetic_order": "none"}, "notes_on_the_results": {"notes": ["Without the coupling, neither edge is a threefold level that lies clear of the other bands, so no split-off energy is given."]}, "run_times": {"this_property": ["r²SCAN single point (18 atoms, 24 k-points): 17 s on 4 vCPUs (AMD EPYC).", "r²SCAN single point (18 atoms, 90 k-points): 15 s on 16 vCPUs (AMD EPYC).", "r²SCAN single point with band energies, 3 runs (18 atoms, 24 k-points): from 12 s (bands at 63 k-points) to 19 s (bands at 66 k-points) on 16 vCPUs, summing to 46 s.", "r²SCAN single point with band energies (18 atoms, 24 k-points, bands at 15 k-points): 21 s on 4 vCPUs (AMD EPYC).", "r²SCAN+SOC single point with band energies (18 atoms, 24 k-points, with a search for the band edges over many further k-points): 32 s on 16 vCPUs (AMD EPYC).", "Together these used 27 vCPU-minutes."]}}